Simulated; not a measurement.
{"formula": "CoRu2O6", "space_group": "Cmmm", "property": "magnetocrystalline anisotropy and orbital moments", "method": {"name": "r²SCAN with spin–orbit coupling, by second variation with a local stand-in for r²SCAN's exchange–correlation kernel in the spins' response", "program": "dft", "known_error": "On 20 ferromagnetic metals in our tests, given their measured structures and orders, it had the measured easy direction for 15 and the anisotropy constant within a factor of two for 10, but another order can reverse its sign."}, "notes": ["These values belong to the calculated collinear order, which may well not be the real one, and another order would have others.", "The finest k-mesh has 1,600 points, with 110 empty bands and a smearing of 0.1 eV.", "The remaining notes are on the crystal's structure and ground state.", "r²SCAN+U can choose the wrong magnetic order, or give one to a crystal that really has none.", "With a U, an order of the d orbitals can distort a crystal far more than it really does."], "caution": "The crystal's structure or ground state is in some doubt; see the notes after the results.", "structure": {"cell": {"a": 6.42, "b": 6.423, "c": 9.083}, "sites": [["Co", "2a", 0, 0, 0], ["Co", "2c", 0.5, 0, 0.5], ["Ru", "4k", 0, 0, 0.331], ["Ru", "4l", 0, 0.5, 0.1692], ["O", "4g", 0.3104, 0, 0], ["O", "4j", 0, 0.1943, 0.5], ["O", "8n", 0, 0.203, 0.1761], ["O", "8o", 0.3002, 0, 0.3319]], "relaxed_in": "r²SCAN+U (U = 2.3 eV on Co)", "starting_structure": "a guess, made by putting other elements into another crystal's structure, and relaxing or resizing it with learned potentials"}, "values": {"anisotropy_constant_MJ_per_m3": null}, "ground_state": {"method": "r²SCAN+U", "program": "dft", "energy_above_hull_meV_per_atom": 14, "magnetic_order": "ferrimagnetic", "kind_of_order_is_decided_in_this_method": false}, "notes_on_the_results": {"notes": ["None of the figures below is given as a value, since it is an oxide or a halide that comes out as a metal, which is often false and then spoils the anisotropy.", "Spin–orbit coupling is added to the collinear state by second variation. In r²SCAN the spin moments within atomic spheres are Co2 −2.06, Co1 2.41, Ru2 −0.90, Ru1 1.12, O2 0.09, O1 −0.06, O3 0.08 μB. This calculation leaves out the U, so its moments and gap differ from the ground state's. The net spin moment gives μ₀M = 0.08 T. The magnetic atoms are taken to be those of Co2, Co1, Ru2 and Ru1.", "The easiest direction comes out as a. Spins along c cost 0.45 meV per magnetic atom more, and along b, the hardest, 0.65. The barrier between the first two is K = 2.30 MJ/m³, to within about 0.08 from the k-points and their smearing.", "Orbital moments within atomic spheres, in second variation, with the spins along a and then along c, and positive where parallel to the atom's spin: Co2 0.058 and 0.068; Co1 0.071 and 0.078; Ru2 0.005 and 0.002; Ru1 −0.012 and −0.005; O2 0.005 and 0.002; O1 0.005 and −0.001 μB.", "In the calculated order, spins are parallel out to 3.07 Å, and opposed in all of the Ru1–Ru2 pairs at 3.53 Å and in all of the Co1–Ru2 pairs at 3.56 Å. An element's sites are numbered as they come in the structure. The real crystal's pattern can be another.", "The remaining notes are on the crystal's structure and ground state.", "The crystal's structure is within 0.1 Å of space group P4_2/mnm.", "The crystal's relaxation began in space group P4_2/mnm with 18 atoms in the primitive cell, and didn't keep that symmetry.", "The crystal lies 14 meV per atom above another structure of this formula, one built by analogy with a form of CoTa₂O₆, in space group P4_2/mnm too, with much the same sites.", "The magnetic order is undecided, since the states that were compared may fill their orbitals differently.", "An earlier run with moments ended about 14 meV per atom below the ground state that is given, in a state of the electrons that the final runs didn't find again. So the crystal's energy is probably too high by about that, and the differences between its magnetic orders are in doubt.", "The crystal comes out as a metal with its U, which suits insulators: a U favours moments, and an order of charges or orbitals that would open a gap can be missed.", "The ground state leaves out spin–orbit coupling, which is strong on Ru, and can change or remove the moments, and with them the order and any gap."]}, "run_times": {"this_property": ["r²SCAN single point with force-theorem magnetic anisotropy, 2 runs (18 atoms, 200 k-points, spin-polarised): 58 s and 3.0 min (1,600-point k-mesh for the non-self-consistent bands) on 16 vCPUs.", "pymatgen, Ewald sums of magnetic dipoles: 1 s on 4 vCPUs (AMD EPYC).", "Together these used 64 vCPU-minutes."]}}